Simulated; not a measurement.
{"film": "amorphous In–Ga–Zn oxide (In:Ga:Zn = 1:3:6)", "defect": "none", "method": "Plane-wave PAW DFT in VASP 6.6.1, with the potentials In_d, Ga_d_GW, Zn, O and H, at 450 eV, in a periodic amorphous cell of about 72 metal atoms, made self-consistent at the one k-point (¼, ¼, ¼). Each run begins with a rough one in PBEsol, which in a charged cell gives a BRMIX warning, as it starts from neutral atoms. Every run is a single point at a structure that r²SCAN relaxed in our DFT code, in a cell that a learned potential had quenched. The O K edge is the absorption of X-rays by one O's 1s electron, in the dipole approximation, as the mean of three polarisations. The cell is made self-consistent, without spin, with a whole 1s electron or half of one taken from that O and from the cell, in the meta-GGA r²SCAN or LAK. With that density held, the empty levels are found at four special k-points. A line's energy is its level, plus the cost in total energy of the whole hole in the same functional, plus one constant for each method, which puts crystalline ZnO's highest peak at 537.6 eV, the median of seven published spectra, which span 1.1 eV. Lines are Gaussians, 1 eV wide at half height, and there are no vibrations or excitations of a second electron. Everything is for 528 to 548 eV. The edge is where the cross-section first reaches 0.25 Mb, the mean energy is weighted by it, and a peak is a maximum that stands out by 3% of the highest. An initial-state shift is the depth of r²SCAN's 1s level with no hole, less the mean in the perfect cell. The O were drawn at random. In, Ga and Zn count as bonded to O within 2.65, 2.35 and 2.5 Å, and to H within 2.45, 2.2 and 2.25, and H to O within 1.3.", "film's_making": "The film is modelled by 8 cubic, periodic and stoichiometric cells of 154 atoms, with no surface and no hydrogen of their own. A learned potential cooled each from a melt, at 10 K/ps from 1,900 to 700 K, at no pressure. r²SCAN relaxed the cells to zero pressure, though a cube keeps a shear stress of about 1 GPa, and aged them: it put a vacancy (neutral, and +2) or a proton at each O, or a hydride beside each metal atom, relaxed, undid that and relaxed again, and kept any form that was over 0.04 eV lower with no O–O or metal–metal bond. A wider search can still find lower ones. A sputtered or ALD film isn't made so, and its structure may differ.", "known_errors": "At three sites in r²SCAN with a whole hole, a 3×3×3 mesh in place of the four k-points changed the cross-section by 1% on average, and moved the edge and peaks by at most 0.1 eV, though a faint peak can come or go. No larger cell was tried, and no second code has repeated a spectrum.", "lab_check": "Six measured peaks of crystalline β-Ga₂O₃, In₂O₃ and Mg(OH)₂ were compared with our nearest ones. On the scale that we had fixed beforehand, from the highest peaks of ZnO and MgO, r²SCAN's with a whole hole were 1.0 eV off on average, or 30% of the peaks' spacing, which misses our bar of 15%. That matched different peaks of MgO, so after seeing the spectra we set the scale here on ZnO alone. On it the miss is 0.5 eV (15%) with a whole hole in either functional, which is no fresh test. Half a hole does as well on the oxides, but gives no separate first peak in the hydroxide. The heights weren't checked, and we found no measured spectrum of a film like these or of a defect.", "series": "O K edges: perfect cells of amorphous In–Ga–Zn oxide (In:Ga:Zn = 1:3:6)", "cell": {"name": "cell 1", "atoms": "In7 Ga21 Zn42 O84", "side_Å": 12.53, "film's_density_g/cm³": 5.44}, "atoms": [{"O": "atom 144", "neighbours_(and_how_many_O_each_metal_has)": "Ga at 1.84 Å (4 O), Zn at 2.00 Å (4 O), Zn at 2.03 Å (4 O), Zn at 2.04 Å (5 O)", "initial-state_shift_in_r²SCAN_eV": -0.02, "cross-section_in_Mb_at_every_0.5_eV_from_528_eV": {"r²SCAN, whole hole": "0.00 0.00 0.00 0.00 0.00 0.00 0.01 0.04 0.10 0.22 0.36 0.51 0.71 0.86 0.85 0.89 1.00 1.14 1.29 1.26 0.98 0.83 0.85 0.77 0.60 0.49 0.41 0.38 0.39 0.40 0.39 0.41 0.40 0.37 0.32 0.31 0.29 0.27 0.26 0.28 0.28"}, "peaks_in_eV_(and_Mb)": {"r²SCAN, whole hole": "537.2 (1.31)", "r²SCAN, half a hole": "537.2 (1.45), 538.9 (1.20)", "LAK, whole hole": "537.1 (1.27)"}, "edge_eV": {"r²SCAN, whole hole": 532.62, "r²SCAN, half a hole": 532.61, "LAK, whole hole": 532.54}, "mean_energy_eV": {"r²SCAN, whole hole": 538.69, "r²SCAN, half a hole": 539.11, "LAK, whole hole": 538.63}}, {"O": "atom 95", "neighbours_(and_how_many_O_each_metal_has)": "Ga at 1.84 Å (4 O), Ga at 1.87 Å (4 O), Zn at 2.01 Å (5 O)", "initial-state_shift_in_r²SCAN_eV": 0.07, "cross-section_in_Mb_at_every_0.5_eV_from_528_eV": {"r²SCAN, whole hole": "0.00 0.00 0.00 0.00 0.00 0.00 0.01 0.05 0.13 0.31 0.57 0.76 0.86 0.91 0.89 0.82 0.77 0.82 0.97 1.00 0.84 0.70 0.68 0.72 0.70 0.62 0.55 0.47 0.40 0.40 0.44 0.45 0.40 0.36 0.36 0.34 0.33 0.33 0.33 0.33 0.31"}, "peaks_in_eV_(and_Mb)": {"r²SCAN, whole hole": "534.6 (0.91), 537.3 (1.02), 539.6 (0.73), 543.3 (0.46)", "r²SCAN, half a hole": "535.0 (0.87), 537.5 (1.21), 542.9 (0.59)", "LAK, whole hole": "534.5 (0.85), 537.2 (0.97), 539.6 (0.70), 543.3 (0.43)"}, "edge_eV": {"r²SCAN, whole hole": 532.37, "r²SCAN, half a hole": 532.3, "LAK, whole hole": 532.25}, "mean_energy_eV": {"r²SCAN, whole hole": 538.78, "r²SCAN, half a hole": 539.2, "LAK, whole hole": 538.73}}, {"O": "atom 146", "neighbours_(and_how_many_O_each_metal_has)": "Zn at 1.86 Å (4 O), Zn at 1.90 Å (4 O), Zn at 1.92 Å (4 O)", "initial-state_shift_in_r²SCAN_eV": -0.69, "cross-section_in_Mb_at_every_0.5_eV_from_528_eV": {"r²SCAN, whole hole": "0.00 0.00 0.00 0.00 0.00 0.02 0.07 0.19 0.40 0.62 0.74 0.76 0.83 0.88 0.85 0.82 0.77 0.81 0.84 0.78 0.68 0.62 0.51 0.46 0.44 0.39 0.40 0.44 0.46 0.48 0.47 0.41 0.35 0.31 0.31 0.32 0.34 0.36 0.35 0.35 0.40"}, "peaks_in_eV_(and_Mb)": {"r²SCAN, whole hole": "534.4 (0.88), 536.9 (0.84), 542.7 (0.48)", "r²SCAN, half a hole": "536.8 (1.04), 542.5 (0.61)", "LAK, whole hole": "534.2 (0.83), 536.8 (0.82), 542.8 (0.46)"}, "edge_eV": {"r²SCAN, whole hole": 531.66, "r²SCAN, half a hole": 531.53, "LAK, whole hole": 531.49}, "mean_energy_eV": {"r²SCAN, whole hole": 538.45, "r²SCAN, half a hole": 538.68, "LAK, whole hole": 538.34}}, {"O": "atom 89", "neighbours_(and_how_many_O_each_metal_has)": "Ga at 1.84 Å (4 O), Zn at 1.94 Å (5 O), Zn at 2.31 Å (5 O), In at 2.34 Å (6 O)", "initial-state_shift_in_r²SCAN_eV": 0.01, "cross-section_in_Mb_at_every_0.5_eV_from_528_eV": {"r²SCAN, whole hole": "0.00 0.00 0.00 0.00 0.00 0.01 0.05 0.13 0.30 0.57 0.87 1.01 0.96 0.85 0.86 0.85 0.72 0.64 0.67 0.69 0.65 0.64 0.67 0.67 0.63 0.59 0.54 0.48 0.42 0.40 0.42 0.45 0.46 0.43 0.37 0.33 0.31 0.32 0.33 0.35 0.36"}, "peaks_in_eV_(and_Mb)": {"r²SCAN, whole hole": "533.6 (1.01), 535.2 (0.87), 537.3 (0.69), 539.2 (0.68), 543.9 (0.46)", "r²SCAN, half a hole": "533.9 (1.04), 537.1 (0.84), 539.2 (0.86), 543.6 (0.57)", "LAK, whole hole": "533.4 (0.97), 535.1 (0.85), 537.2 (0.66), 539.3 (0.64), 543.9 (0.47)"}, "edge_eV": {"r²SCAN, whole hole": 531.89, "r²SCAN, half a hole": 531.85, "LAK, whole hole": 531.75}, "mean_energy_eV": {"r²SCAN, whole hole": 538.54, "r²SCAN, half a hole": 538.81, "LAK, whole hole": 538.51}}, {"O": "atom 123", "neighbours_(and_how_many_O_each_metal_has)": "Zn at 1.86 Å (4 O), Zn at 1.90 Å (5 O), Zn at 1.92 Å (4 O)", "initial-state_shift_in_r²SCAN_eV": -0.86, "cross-section_in_Mb_at_every_0.5_eV_from_528_eV": {"r²SCAN, whole hole": "0.00 0.00 0.00 0.00 0.01 0.04 0.09 0.19 0.33 0.47 0.62 0.79 0.91 0.92 0.89 0.84 0.86 0.90 0.83 0.70 0.63 0.62 0.58 0.51 0.42 0.38 0.35 0.38 0.45 0.49 0.49 0.49 0.46 0.42 0.41 0.41 0.40 0.35 0.31 0.30 0.32"}, "peaks_in_eV_(and_Mb)": {"r²SCAN, whole hole": "534.4 (0.92), 536.5 (0.90), 543.3 (0.49)", "r²SCAN, half a hole": "536.4 (1.07), 538.5 (0.87), 543.1 (0.60)", "LAK, whole hole": "534.6 (0.90), 536.4 (0.88), 543.3 (0.47)"}, "edge_eV": {"r²SCAN, whole hole": 531.72, "r²SCAN, half a hole": 531.64, "LAK, whole hole": 531.65}, "mean_energy_eV": {"r²SCAN, whole hole": 538.58, "r²SCAN, half a hole": 538.83, "LAK, whole hole": 538.49}}, {"O": "atom 130", "neighbours_(and_how_many_O_each_metal_has)": "Zn at 1.97 Å (4 O), Zn at 2.01 Å (5 O), Zn at 2.05 Å (5 O), In at 2.10 Å (6 O)", "initial-state_shift_in_r²SCAN_eV": -0.22, "cross-section_in_Mb_at_every_0.5_eV_from_528_eV": {"r²SCAN, whole hole": "0.00 0.00 0.00 0.00 0.01 0.03 0.09 0.17 0.32 0.49 0.67 0.84 0.95 1.02 0.97 0.77 0.62 0.58 0.57 0.60 0.65 0.72 0.75 0.72 0.69 0.64 0.60 0.57 0.49 0.43 0.41 0.41 0.39 0.37 0.39 0.43 0.43 0.41 0.37 0.33 0.33"}, "peaks_in_eV_(and_Mb)": {"r²SCAN, whole hole": "534.6 (1.02), 538.9 (0.75), 545.7 (0.44)", "r²SCAN, half a hole": "534.7 (1.11), 539.8 (0.86), 545.8 (0.53)", "LAK, whole hole": "534.4 (0.98), 538.7 (0.71), 545.7 (0.43)"}, "edge_eV": {"r²SCAN, whole hole": 531.79, "r²SCAN, half a hole": 531.58, "LAK, whole hole": 531.71}, "mean_energy_eV": {"r²SCAN, whole hole": 538.74, "r²SCAN, half a hole": 538.97, "LAK, whole hole": 538.68}}, {"O": "atom 121", "neighbours_(and_how_many_O_each_metal_has)": "Ga at 1.84 Å (4 O), Zn at 2.11 Å (4 O), Zn at 2.17 Å (4 O), In at 2.19 Å (5 O)", "initial-state_shift_in_r²SCAN_eV": 0.0, "cross-section_in_Mb_at_every_0.5_eV_from_528_eV": {"r²SCAN, whole hole": "0.00 0.00 0.00 0.00 0.00 0.01 0.03 0.09 0.24 0.51 0.84 1.03 1.03 0.94 0.79 0.65 0.58 0.56 0.64 0.81 0.92 0.89 0.84 0.77 0.66 0.59 0.55 0.51 0.51 0.51 0.48 0.40 0.33 0.31 0.28 0.26 0.25 0.25 0.26 0.28 0.29"}, "peaks_in_eV_(and_Mb)": {"r²SCAN, whole hole": "533.7 (1.04), 538.1 (0.93)", "r²SCAN, half a hole": "534.4 (1.05), 538.2 (1.07)", "LAK, whole hole": "533.7 (0.97), 537.9 (0.86)"}, "edge_eV": {"r²SCAN, whole hole": 532.03, "r²SCAN, half a hole": 532.02, "LAK, whole hole": 531.93}, "mean_energy_eV": {"r²SCAN, whole hole": 538.42, "r²SCAN, half a hole": 538.75, "LAK, whole hole": 538.4}}, {"O": "atom 138", "neighbours_(and_how_many_O_each_metal_has)": "Ga at 1.89 Å (4 O), Ga at 1.91 Å (4 O), Zn at 2.06 Å (5 O), Zn at 2.11 Å (4 O)", "initial-state_shift_in_r²SCAN_eV": 0.48, "cross-section_in_Mb_at_every_0.5_eV_from_528_eV": {"r²SCAN, whole hole": "0.00 0.00 0.00 0.00 0.00 0.00 0.00 0.01 0.04 0.10 0.19 0.32 0.53 0.86 1.28 1.53 1.42 1.24 1.18 1.12 1.09 0.93 0.66 0.55 0.54 0.50 0.49 0.50 0.45 0.37 0.33 0.31 0.29 0.28 0.28 0.28 0.27 0.25 0.23 0.23 0.24"}, "peaks_in_eV_(and_Mb)": {"r²SCAN, whole hole": "535.5 (1.53)", "r²SCAN, half a hole": "538.0 (1.55)", "LAK, whole hole": "535.5 (1.51)"}, "edge_eV": {"r²SCAN, whole hole": 533.26, "r²SCAN, half a hole": 533.34, "LAK, whole hole": 533.22}, "mean_energy_eV": {"r²SCAN, whole hole": 538.5, "r²SCAN, half a hole": 538.97, "LAK, whole hole": 538.47}}], "mean_spectrum_of_those_atoms": {"cross-section_in_Mb_at_every_0.5_eV_from_528_eV": {"r²SCAN, whole hole": "0.00 0.00 0.00 0.00 0.00 0.01 0.04 0.11 0.23 0.41 0.61 0.75 0.85 0.90 0.92 0.90 0.84 0.83 0.87 0.87 0.81 0.74 0.69 0.65 0.58 0.53 0.49 0.47 0.45 0.43 0.43 0.42 0.39 0.36 0.34 0.33 0.33 0.32 0.31 0.31 0.32", "r²SCAN, half a hole": "0.00 0.00 0.00 0.00 0.01 0.03 0.08 0.15 0.25 0.38 0.53 0.68 0.79 0.87 0.91 0.90 0.87 0.92 1.01 1.05 1.02 0.96 0.91 0.84 0.75 0.69 0.66 0.62 0.58 0.57 0.55 0.52 0.48 0.44 0.42 0.40 0.39 0.36 0.35 0.35 0.36", "LAK, whole hole": "0.00 0.00 0.00 0.00 0.01 0.02 0.06 0.14 0.27 0.45 0.64 0.75 0.82 0.87 0.88 0.86 0.82 0.81 0.85 0.83 0.77 0.70 0.65 0.61 0.56 0.51 0.47 0.45 0.43 0.42 0.42 0.40 0.38 0.35 0.33 0.33 0.33 0.31 0.30 0.30 0.31"}, "peaks_in_eV_(and_Mb)": {"r²SCAN, whole hole": "535.0 (0.92), 537.2 (0.88)", "r²SCAN, half a hole": "535.1 (0.92), 537.5 (1.05)", "LAK, whole hole": "535.0 (0.88), 537.1 (0.85)"}, "edge_eV": {"r²SCAN, whole hole": 532.06, "r²SCAN, half a hole": 532.0, "LAK, whole hole": 531.95}, "mean_energy_eV": {"r²SCAN, whole hole": 538.59, "r²SCAN, half a hole": 538.92, "LAK, whole hole": 538.53}}, "run_times": ["r²SCAN ground state, with core levels and field gradients, in VASP (154 atoms): 414 s on 16 vCPUs (Intel Xeon).", "r²SCAN single point with a core hole, and its absorption at that density, in VASP, 8 runs (154 atoms): 1,166 to 2,520 s each on 16 vCPUs (AMD EPYC, Intel Xeon).", "r²SCAN single point with half a core hole, and its absorption at that density, in VASP, 8 runs (154 atoms): 1,074 to 2,704 s each on 16 vCPUs (AMD EPYC, Intel Xeon).", "LAK single point with a core hole, and its absorption at that density, in VASP, 8 runs (154 atoms): 1,215 to 2,122 s each on 16 vCPUs (AMD EPYC, Intel Xeon).", "LAK ground state, with core levels and field gradients, in VASP (154 atoms): 978 s on 16 vCPUs (Intel Xeon)."]}